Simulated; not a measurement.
{"formula": "PuRh2Au", "space_group": "P4/mmm", "property": "optical response and colour of a metal", "method": {"name": "r²SCAN", "program": "dft", "known_error": "In our tests on 21 metals, its reflectance near 633 nm missed the measured one by 4 percentage points in the median, but by 19 to 28 in copper, TiN and AuAl₂, and in an earlier test by 38 in VN."}, "notes": ["The spectrum is that of independent particles, without local fields or spin–orbit coupling. The free electrons' damping isn't calculated, but taken as 0.1 eV. The transitions between bands are smeared by 0.1 eV, and their lifetimes, which would smooth peaks and dips, are left out.", "A reflectance is a flat surface's at normal incidence, and the colour is that of its mirror reflection in daylight. They and ε are means over polarisations. The film is free-standing and has that mean ε, and the sunlight is AM1.5G. The sphere is far smaller than the wavelength, and a value for a range is a mean over photon energy.", "r²SCAN puts the filled d bands of Au too high, so any transitions from them begin too low, in a true metal by some tenths of an eV. These are the figures of the magnetic order that is given, and can change much with that order. The plasma energy and colour can be far off if the moments are false. Correlation, which makes the electrons of a narrow f band heavier, is left out, so the real plasma energies are probably lower. r²SCAN misplaces the f levels of Pu, so the transitions from or to them are unreliable.", "The lowest plasmon is taken as the first energy at which ε₁ rises through zero with an ε₂ under 2, or under 5 if that zero is sharp. The strongest peak of energy loss can lie far higher. Over 8 eV ε₁ often grazes zero, so the plasmon can be many eV wide, and another zero could have counted. Its energy hasn't been tested against measurement.", "The remaining notes are on the crystal's structure and ground state.", "A partly filled 5f shell has several states in r²SCAN, and a calculation can end in one that is up to 0.1 eV per atom above the lowest, with another gap and another ranking of the magnetic orders. In our tests, r²SCAN's volumes for metals with moments on plutonium ran from 6% too small to 10% too large.", "The ground state's moments on plutonium are the spins alone, without the orbital moments that spin–orbit coupling brings. The real moments on plutonium, and their order, may be quite different, and in many such metals they vanish.", "DFT can miss strong correlation in the 5f bands of plutonium, so the real states at the Fermi level may be quite different.", "r²SCAN can give a metal moments that are too large, or that the real one lacks, and can choose the wrong order."], "values": {"unscreened_plasma_energy_of_free_electrons_eV": 4.73, "least_unscreened_plasma_energy_over_polarisations_eV": 4.41, "polarisation_of_plasmon_and_onset": "none, as they are those of the mean ε", "lowest_plasmon_eV": 13.06, "interband_onset_eV": null, "reflectance_percent": {"450 nm": 56, "550 nm": 50, "633 nm": 47, "650 nm": 47}, "permittivity_at_633_nm": {"ε1": 14, "ε2": 18}, "interband_ε2": {"0.5 eV": 27, "0.75 eV": 18, "1 eV": 13, "1.25 eV": 11, "1.5 eV": 15, "2 eV": 18, "3 eV": 24, "5 eV": 12}, "colour_CIELAB": {"L*": 76, "a*": -2, "b*": -6, "C*": 6}, "sunlight_absorbed_by_an_opaque_piece_percent": 47, "daylight_through_a_10_nm_film_percent": 19, "width_of_hyperbolic_range_eV": 0.0, "absorption_of_a_small_sphere_in_water_um2_per_um3": {"400 to 700 nm": 8.3, "700 to 1350 nm": 6.1}, "mean_interband_ε2_from_800_to_2500_nm": 16}, "structure": {"cell": {"a": 4.232, "c": 3.867}, "sites": [["Pu", "1a", 0, 0, 0], ["Rh", "2e", 0, 0.5, 0.5], ["Au", "1c", 0.5, 0.5, 0]], "relaxed_in": "r²SCAN", "starting_structure": "a calculated one from the Alexandria database"}, "ground_state": {"method": "r²SCAN", "program": "dft", "energy_above_hull_meV_per_atom": 0, "magnetic_order": "ferromagnetic"}, "notes_on_the_results": {"notes": ["The free electrons' plasma energy is 4.73 eV (4.9 across c and 4.4 along c). The mean ε₁ first rises through zero at 1.11 eV, but with an ε₂ of 13 that is too damped to count as a plasmon. The lowest zero that is sharp, or has little loss, is the plasmon at 13.06 eV.", "Up to 8 eV, the mean ε₂ of the transitions between bands has a local peak of 29 at 2.6 eV. It is already over 1 at 0.3 eV, the lowest energy that is looked at, so no onset is given. A clear window, in which it stays under 1 just above the plasmon, is looked for only where the plasmon lies under 5 eV.", "At 633 nm, depending on the polarisation, it reflects 44% across c and 52% along c, a contrast of 8 points.", "Between 0.5 and 5 eV, a small sphere of it in water absorbs with its most prominent peak at 1.18 eV, where its cross-section for each volume is 7.8 μm² per μm³ and ε is −1.4 + 13i for the polarisation that absorbs most. By 5 eV that cross-section has risen further, to 46. The sphere's plasmon needs ε₁ near −3.5 and a small ε₂.", "From 3.18 eV to 3.94 eV, ε₁ is negative for one polarisation and positive for another, and that is the widest of several such stretches. But to count as hyperbolic it has to be larger in size than ε₂ in both, and no such range is 0.05 eV wide. Within that stretch it comes nearest at 3.81 eV, where ε is −2.5 + 17i across c and 3.8 + 25i along c."]}, "run_times": {"this_property": ["r²SCAN single point with independent-particle optics (4 atoms, 2,904 k-points, 44 empty bands, k·p interpolation between the k-points, spin-polarised): 76 min on 4 vCPUs (Intel Xeon)."]}}